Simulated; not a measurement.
{"formula": "SrHf0.625Zr0.375O3", "space_group": "I4/mcm", "property": "random alloy", "of": {"alloy": "SrHf1-xZrxO3", "x": 0.375}, "method": {"name": "r²SCAN on a special quasirandom cell of 120 atoms, at 0 K and without the entropy of mixing; the gap is HSE06's without spin–orbit coupling, self-consistent on one k-point, plus what a dense mesh adds in the end members, and with degenerate band edges averaged", "program": "The DFT code, and icet 4.0 for the arrangement", "known_error": "In our tests on crystals other than halides to which it gave 4 to 6 eV, HSE06 missed 14 measured band gaps by 0.4 eV on average, nearly always too narrow, and 28 edges of absorption by as much, either way."}, "notes": ["The distances are means over each shared site's 6 nearest atoms in the structure that is given, and leave out any bond that the cell has formed since.", "The formation energy is relative to fcc Sr (ferromagnetic in r²SCAN, unlike the real metal; the moments lower that metal by about 8 meV per Sr atom), hcp Hf, ω-Zr (lower in r²SCAN than its usual form) and O₂ molecules.", "Coordinates of k are in the reciprocal axes of the conventional cell."], "caution": "Some of these results are doubtful; see the notes after them.", "values": {"band_gap_eV": 5.57, "band_gap_with_spin_orbit_eV": 5.46, "gap_type": "indirect", "valence_top_at": "zone-boundary point k = (0.5, 0.5, 0)", "conduction_bottom_at": "Γ", "least_direct_gap_eV": 5.74, "bowing_at_this_x_eV": null, "end_members_gaps_in_this_structure_eV": {"SrHfO3": 5.72, "SrZrO3": 5.22}, "mixing_energy_meV_per_atom": -3.9, "interaction_parameter_eV_per_shared_site": -0.083, "formation_energy_eV_per_atom": -3.625, "density_g_per_cm3": 6.79, "volume_Å3_per_atom": 13.77, "volume_above_vegards_law_percent": 0.0, "mean_lengths_of_the_given_structures_bonds_Å": {"Hf–O": 2.08, "Zr–O": 2.1}}, "structure": {"cell": {"a": 5.789, "c": 8.217}, "sites": [["Sr", "4b", 0, 0.5, 0.25], [{"Hf": 0.625, "Zr": 0.375}, "4c", 0, 0, 0], ["O", "4a", 0, 0, 0.25], ["O", "8h", 0.2098, 0.7098, 0]], "relaxed_in": "r²SCAN", "starting_structure": "one between the relaxed SrHfO3 and SrZrO3, both begun in the structure of SrHfO3, which is a calculated one from the Materials Project"}, "ground_state": {"method": "r²SCAN", "program": "dft", "energy_above_hull_meV_per_atom": 4}, "notes_on_the_results": {"notes": ["The cell didn't keep the structure that is given, since the atoms of one kind of site moved 0.35 Å together, so its values are those of a distorted form.", "The conduction bottom is the mean of levels that lie up to 0.20 eV apart in this cell.", "The gap with spin–orbit coupling is HSE06's, less the 0.11 eV that the coupling takes from r²SCAN's gap in this cell.", "The bowing has no value, since the cell left the end members' symmetry. Taken as they stand, the gaps would give −0.16 eV.", "By a learned potential, SrHfO3 would distort in this structure and gain 4 meV per atom. Its energy and volume leave that out, while the alloy's cell was free to distort, so the mixing energy may be too low, and the departure from Vegard's law may be the distortion's.", "By a learned potential, SrZrO3 would distort in this structure and gain 6 meV per atom. Its energy and volume leave that out, while the alloy's cell was free to distort, so the mixing energy may be too low, and the departure from Vegard's law may be the distortion's.", "Among measured and predicted phases the hull is of SrHfO3 (Pnma) and SrZrO3 (Pnma), and lies 8 meV per atom below the end members in this structure, from which the mixing energy is taken.", "The structure is the supercell's average, in SrHfO3's symmetry, and the atoms lie up to 0.39 Å from its sites. A learned potential took the relaxation's first steps, and DFT finished it."]}, "run_times": {"this_property": ["r²SCAN single point, 3 runs (10 atoms): from 6 s (75 k-points) to 22 s (75 k-points, spin-polarised) on 4 vCPUs, summing to 44 s.", "r²SCAN relaxation (10 atoms, 75 k-points, 5 steps): 9 s on 4 vCPUs (Intel Xeon Platinum 8488C).", "r²SCAN single point with band energies, 2 runs (10 atoms, 75 k-points): 4 s (bands at 17 k-points) and 6 s (bands at 60 k-points) on 4 vCPUs (AMD EPYC 9R45).", "r²SCAN+SOC single point with band energies, 2 runs (10 atoms, 75 k-points): 19 s (bands at 10 k-points) and 26 s (with a search for the band edges over many further k-points) on 4 vCPUs (Intel Xeon).", "The learned potential PET-MAD, first guess at the structure, which DFT may not use (10 atoms): 14 s on 4 vCPUs (AMD EPYC).", "r²SCAN single point, 4 runs (10 atoms): from 7 s (75 k-points, spin-polarised) to 9 s (96 k-points) on 4 vCPUs, summing to 31 s.", "r²SCAN relaxation (10 atoms, 75 k-points, 5 steps): 7 s on 4 vCPUs (Intel Xeon).", "r²SCAN relaxation (120 atoms, 2×2×2 k-mesh, 10 steps): 5.0 min on 16 vCPUs (Intel Xeon).", "r²SCAN single point with band energies, 5 runs (10 atoms): from 4 s (75 k-points, bands at 6 k-points) to 12 s (75 k-points, bands at 60 k-points) on 4 vCPUs (Intel Xeon), summing to 32 s.", "r²SCAN single point with band energies (120 atoms, 1 k-point, bands at 7 k-points): 86 s on 16 vCPUs (Intel Xeon).", "The learned potential PET-MAD, relaxations of the shaken end members, with the choice of their supercell (120 atoms): 4.7 min on 4 vCPUs (AMD EPYC).", "HSE06 single point with band energies, 4 runs (10 atoms, bands at 3 k-points): from 15 s (75 k-points) to 22 s (12 k-points) on 16 vCPUs (Intel Xeon), summing to 68 s.", "icet and the learned potential PET-MAD, search for a special quasirandom structure, and its relaxation to start DFT from (120 atoms): 45 s on 4 vCPUs (AMD EPYC).", "r²SCAN+SOC single point with band energies, 2 runs (10 atoms, 12 k-points, bands at 3 k-points): 11 to 12 s each on 4 vCPUs (Intel Xeon).", "r²SCAN+SOC single point with band energies (120 atoms, 1 k-point, bands at 2 k-points): 2.6 min on 16 vCPUs (Intel Xeon).", "HSE06 single point with unfolded bands (120 atoms, 1 k-point, bands at 3 k-points): 62 min on 16 vCPUs (Intel Xeon).", "Together these used 20 vCPU-hours.", "Of these, the runs added for a random alloy's supercell (methods run: r²SCAN, a learned potential, HSE06, r²SCAN+SOC) used 20 vCPU-hours.", "A calculation may also rest on runs that weren't added for it.", "Its runs, timed or not, include those on its pure end members."]}}